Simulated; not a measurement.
{"material": "PdIn on Ge(001)", "family": "metallic compounds on silicon and germanium", "design": {"semiconductor": "Ge", "face": "(001)", "contact": "PdIn"}, "name": "PdIn on Ge(001)", "semiconductor": "Ge", "semiconductor_face": "(001)", "contact": "PdIn", "contact_structure": "CsCl type", "contact_space_group": "Pm-3m", "spin": "none, so any magnetic order is left out", "terminating_element": null, "segregated_element": null, "method": "Periodic cells of alternating semiconductor and contact, each with two interfaces and its own orientation of the contact, which takes the strain. The learned potential PET-MAD chose each cell's endings and arrangement. Our DFT code then relaxed all but the semiconductor's middle in r²SCAN (PAW, 480 eV). A barrier joins r²SCAN's Fermi level to the bulk's HSE06 band edges through the electrostatic potential in that middle, with spin–orbit coupling in the valence edge. It and the interface energy are means of the cell's two interfaces. The interface energy is against the bulk semiconductor and the strained contact, whose strain energy is the learned potential's, at the chemical potentials given, which are in the middle of any range that is left free, and against the pure element for any added atoms. That with no reservoir has each cell at the potentials that favour it least, of those that the two crystals allow. A relaxation has settled once its forces are under 0.12 eV/Å and the next step promises under 0.03 eV, or once they are under 0.35 eV/Å and two steps have gained under 0.03 eV.", "check_against_measurements": {"summary": "This method failed its comparison with measurements on such contacts. Against published barriers of 12 compound contacts on Si and Ge, half of them sputtered nitrides and most with one reading, it was 0.30 eV off (root mean square). The difference between two contacts was 0.36 eV off, which is worse than the 0.26 eV of predicting none, and had the right sign in only 7 of 18 pairs that differ by 0.2 eV or more. Three of the nitrides, including the worst miss, had an amorphous layer at the interface, which the calculation lacks, but it fails without them too. SiGe and interface energies are unchecked. So these values are this method's, and aren't known to be a real contact's.", "properties": {}}, "known_limit": "In the comparison with measurements, six of the seven contacts on Ge whose electron barriers were calculated under 0.35 eV measure 0.49 to 0.60 eV. So a low calculated electron barrier on Ge, or a high one for holes, is probably not a real contact's.", "notes": ["every interface is clean and at 0 K; the search lets the outer 3 to 4 Å of each crystal mix, which for a reactive metal can take up most or all of the contact, as that may be only 11 Å thick", "the search is short and can miss the lowest arrangement, and the barriers have no image lowering or band bending", "the k-mesh is shifted to leave out the zone's centre, so states at a band's very edge aren't sampled; a negative barrier means that the Fermi level lies in the band, and its size is rough", "VASP supplied the band edges' small steps from the k-mesh to the true extrema, and the spin–orbit shift"], "caution": "Some of these results are doubtful; see the notes after them.", "electron_barrier_eV": 0.64, "hole_barrier_eV": 0.01, "hse06_band_gap_eV": 0.65, "interface_energy_J_per_m2": 0.75, "interface_energy_with_no_reservoir_J_per_m2": 0.98, "values_are": "means over the cells", "cells_without_a_result": 0, "barrier_standard_error_eV": 0.07, "barrier_standard_error_is": "from the 0.14 eV by which such a contact's cells usually scatter", "chemical_potentials_against_the_elements_eV": {"Ge": 0.0, "Pd": -0.57, "In": -0.57}, "cells": [{"contact_face": "(111)", "contact_strains_percent": [4.2, 0.3], "area_angstrom2": 96.6, "formula": "Ge92In30Pd35", "electron_barrier_eV": 0.68, "hole_barrier_eV": -0.03, "interface_energy_J_per_m2": 0.65, "k_mesh": [4, 2, 1], "largest_force_eV_per_angstrom": 0.073, "relaxation_settled": true, "thickest_mixed_layer_angstrom": 0.0, "contact_atoms": 65, "contact_atoms_over_3.6_angstrom_from_the_semiconductors": 36, "structure_from_the_learned_potential": {"lattice_angstrom": [[-8.027, 0.0, 0.0], [-4.013, -12.04, 0.0], [0.994, 5.279, 33.971]], "species": ["In", "In", "In", "In", "In", "Pd", "Pd", "Pd", "Pd", "In", "In", "In", "In", "In", "Pd", "Pd", "Pd", "Pd", "Pd", "Pd", "Ge", "Ge", "Ge", "Ge", "Ge", "Ge", "Ge", "Ge", "Ge", "Ge", "Ge", "Ge", "Ge", "Ge", "Ge", "Ge", "Ge", "Ge", "Ge", "Ge", "Ge", "Ge", "Ge", "Ge", "Ge", "Ge", "Ge", "Ge", "Ge", "Ge", "Ge", "Ge", "Ge", "Ge", "Ge", "Ge", "Ge", "Ge", "Ge", "Ge", "Ge", "Ge", "Ge", "Ge", "Ge", "Ge", "Ge", "Ge", "Ge", "Ge", "Ge", "Ge", "Ge", "Ge", "Ge", "Ge", "Ge", "Ge", "Ge", "Ge", "Ge", "Ge", "Ge", "Ge", "Ge", "Ge", "Ge", "Ge", "Ge", "Ge", "Ge", "Ge", "Ge", "Ge", "Ge", "Ge", "Ge", "Ge", "Ge", "Ge", "Ge", "Ge", "Ge", "Ge", "Ge", "Ge", "Ge", "Ge", "Ge", "Ge", "Ge", "Ge", "Pd", "Pd", "Pd", "Pd", "Pd", "In", "In", "In", "In", "In", "Pd", "Pd", "Pd", "Pd", "Pd", "In", "In", "In", "In", "In", "Pd", "Pd", "Pd", "Pd", "Pd", "In", "In", "In", "In", "In", "Pd", "Pd", "Pd", "Pd", "Pd", "In", "In", "In", "In", "In", "Pd", "Pd", "Pd", "Pd", "Pd"], "cartesian_positions_angstrom": [[-9.284, -8.428, -13.628], [-1.258, -3.558, -13.624], [-5.281, -6.003, -13.56], [-5.296, -1.278, -13.468], [-5.374, -10.752, -13.513], [-6.59, -8.202, -12.633], [-6.563, -3.774, -12.657], [-10.767, -10.561, -12.441], [-2.604, -1.311, -12.31], [-7.918, -0.967, -11.616], [-3.809, -3.984, -11.671], [-3.846, -8.02, -11.639], [-8.03, -11.04, -11.672], [-8.15, -6.008, -11.596], [-9.052, -3.421, -10.913], [-9.06, -8.61, -10.908], [-5.087, -1.469, -10.673], [-5.116, -10.626, -10.689], [-5.518, -5.99, -10.645], [-2.488, -6.014, -10.264], [-6.632, -8.759, -10.222], [-6.628, -3.327, -10.225], [-10.74, -10.216, -9.86], [-2.703, -1.844, -9.8], [-2.002, -4.235, -8.662], [-10.042, -7.801, -8.664], [-5.907, -0.187, -8.666], [-5.907, -11.853, -8.648], [-6.031, -7.319, -8.348], [-6.019, -4.719, -8.325], [-7.945, -0.124, -7.186], [-7.953, -11.902, -7.188], [-3.972, -4.028, -7.13], [-3.987, -8.009, -7.139], [-8.095, -7.912, -7.089], [-8.09, -4.118, -7.083], [-8.07, -6.018, -5.589], [-8.028, -2.063, -5.698], [-3.976, -6.02, -5.664], [-4.003, -1.936, -5.749], [-8.03, -9.965, -5.699], [-4.002, -10.094, -5.749], [-6.02, -10.033, -4.257], [-6.02, -6.02, -4.257], [-10.033, -10.033, -4.257], [-2.007, -6.02, -4.257], [-2.007, -2.007, -4.257], [-6.02, -2.007, -4.257], [-6.02, -8.027, -2.838], [-6.02, -4.013, -2.838], [-10.033, -8.027, -2.838], [-2.007, -4.013, -2.838], [-2.007, 0.0, -2.838], [-6.02, 0.0, -2.838], [-4.013, -12.04, -1.419], [-4.013, -8.027, -1.419], [-8.027, -12.04, -1.419], [-8.027, -8.027, -1.419], [-8.027, -4.013, -1.419], [-4.013, -4.013, -1.419], [-4.013, -10.033, 0.0], [-4.013, -6.02, 0.0], [-8.027, -10.033, 0.0], [-8.027, -6.02, 0.0], [-8.027, -2.007, 0.0], [-4.013, -2.007, 0.0], [-6.02, -2.007, 1.419], [-10.033, -10.033, 1.419], [-2.007, -2.007, 1.419], [-6.02, -10.033, 1.419], [-6.02, -6.02, 1.419], [-2.007, -6.02, 1.419], [-6.02, 0.0, 2.838], [-10.033, -8.027, 2.838], [-2.007, 0.0, 2.838], [-6.02, -8.027, 2.838], [-6.02, -4.013, 2.838], [-2.007, -4.013, 2.838], [-4.013, -4.013, 4.257], [-8.027, -12.04, 4.257], [-8.027, -4.013, 4.257], [-4.013, -12.04, 4.257], [-4.013, -8.027, 4.257], [-8.027, -8.027, 4.257], [-4.008, -2.002, 5.7], [-8.021, -10.022, 5.674], [-8.027, -2.01, 5.698], [-4.025, -10.038, 5.684], [-4.04, -6.018, 5.683], [-8.031, -6.033, 5.678], [-10.03, -9.964, 7.087], [-10.049, -6.115, 7.082], [-6.031, -10.083, 7.117], [-6.044, -5.962, 7.124], [-6.019, -1.923, 7.134], [-2.001, -2.1, 7.142], [-5.989, -8.026, 8.487], [-10.007, -11.91, 8.537], [-2.011, -4.173, 8.527], [-1.965, -0.087, 8.557], [-6.017, -3.914, 8.566], [-10.193, -8.041, 8.628], [-8.049, -8.05, 9.826], [-3.994, -11.639, 9.971], [-4.027, -4.375, 9.98], [-3.991, -0.053, 10.013], [-8.051, -4.001, 10.007], [-4.198, -8.029, 10.236], [-7.195, -6.046, 11.152], [-7.202, -10.02, 11.173], [-3.269, -2.441, 11.316], [-7.31, -1.37, 11.513], [-4.687, -6.032, 11.723], [-4.69, -10.001, 11.738], [-8.979, -3.073, 12.134], [-4.955, -0.847, 12.248], [-8.567, -7.958, 12.33], [-2.078, -5.611, 12.733], [-10.097, -10.273, 12.724], [-5.703, -3.469, 12.86], [-1.832, -0.54, 13.063], [-5.944, -7.981, 13.224], [-7.43, -5.446, 13.592], [-7.446, -10.447, 13.62], [-3.246, -7.944, 13.851], [-3.166, -3.045, 13.93], [-7.25, -0.541, 13.96], [-4.482, -5.607, 14.815], [-4.553, -10.282, 14.82], [-8.458, -3.108, 14.828], [-4.51, -0.726, 14.924], [-8.563, -7.929, 14.984], [-9.886, -10.355, 15.692], [-5.751, -7.945, 16.013], [-9.843, -5.484, 15.742], [-5.734, -3.246, 15.689], [-1.721, -0.724, 15.891], [-3.064, -7.951, 16.726], [-7.128, -5.553, 16.605], [-3.064, -3.132, 16.716], [-7.054, -0.745, 16.725], [-7.149, -10.356, 16.62], [-4.284, -0.724, 17.672], [-4.468, -10.403, 17.576], [-8.31, -7.959, 17.753], [-4.397, -5.564, 17.627], [-8.37, -3.141, 17.584], [-9.73, -10.339, 18.495], [-5.655, -7.957, 18.744], [-9.715, -5.525, 18.583], [-5.689, -3.146, 18.507], [-1.638, -0.746, 18.694], [-3.01, -3.138, 19.53], [-6.966, -0.704, 19.496], [-7.019, -10.402, 19.456], [-2.923, -7.85, 19.502], [-7.03, -5.566, 19.389]]}, "structure_relaxed_in_r2scan": {"lattice_angstrom": [[-8.027, 0.0, 0.0], [-4.013, -12.04, 0.0], [0.989, 5.244, 33.969]], "species": ["In", "In", "In", "In", "In", "Pd", "Pd", "Pd", "Pd", "In", "In", "In", "In", "In", "Pd", "Pd", "Pd", "Pd", "Pd", "Pd", "Ge", "Ge", "Ge", "Ge", "Ge", "Ge", "Ge", "Ge", "Ge", "Ge", "Ge", "Ge", "Ge", "Ge", "Ge", "Ge", "Ge", "Ge", "Ge", "Ge", "Ge", "Ge", "Ge", "Ge", "Ge", "Ge", "Ge", "Ge", "Ge", "Ge", "Ge", "Ge", "Ge", "Ge", "Ge", "Ge", "Ge", "Ge", "Ge", "Ge", "Ge", "Ge", "Ge", "Ge", "Ge", "Ge", "Ge", "Ge", "Ge", "Ge", "Ge", "Ge", "Ge", "Ge", "Ge", "Ge", "Ge", "Ge", "Ge", "Ge", "Ge", "Ge", "Ge", "Ge", "Ge", "Ge", "Ge", "Ge", "Ge", "Ge", "Ge", "Ge", "Ge", "Ge", "Ge", "Ge", "Ge", "Ge", "Ge", "Ge", "Ge", "Ge", "Ge", "Ge", "Ge", "Ge", "Ge", "Ge", "Ge", "Ge", "Ge", "Ge", "Pd", "Pd", "Pd", "Pd", "Pd", "In", "In", "In", "In", "In", "Pd", "Pd", "Pd", "Pd", "Pd", "In", "In", "In", "In", "In", "Pd", "Pd", "Pd", "Pd", "Pd", "In", "In", "In", "In", "In", "Pd", "Pd", "Pd", "Pd", "Pd", "In", "In", "In", "In", "In", "Pd", "Pd", "Pd", "Pd", "Pd"], "cartesian_positions_angstrom": [[-9.34, -8.387, -13.628], [-1.283, -3.513, -13.618], [-5.348, -6.0, -13.526], [-5.321, -1.232, -13.45], [-5.407, -10.746, -13.501], [-6.669, -8.265, -12.685], [-6.59, -3.726, -12.651], [-10.789, -10.604, -12.523], [-2.617, -1.288, -12.394], [-7.937, -0.969, -11.573], [-3.82, -3.993, -11.685], [-3.871, -8.024, -11.658], [-8.033, -11.025, -11.648], [-8.19, -6.001, -11.675], [-9.089, -3.416, -10.887], [-9.117, -8.614, -10.89], [-5.1, -1.467, -10.675], [-5.117, -10.616, -10.684], [-5.569, -6.01, -10.688], [-2.506, -6.018, -10.297], [-6.639, -8.729, -10.244], [-6.642, -3.332, -10.21], [-10.723, -10.287, -9.92], [-2.695, -1.816, -9.845], [-1.976, -4.287, -8.64], [-9.994, -7.739, -8.641], [-5.902, -0.19, -8.635], [-5.91, -11.866, -8.63], [-6.031, -7.345, -8.336], [-6.019, -4.708, -8.313], [-7.945, -0.126, -7.169], [-7.943, -11.914, -7.164], [-3.954, -4.017, -7.139], [-3.96, -8.027, -7.157], [-8.081, -7.923, -7.059], [-8.087, -4.114, -7.059], [-8.063, -6.017, -5.579], [-8.028, -2.062, -5.686], [-3.976, -6.024, -5.678], [-3.999, -1.947, -5.738], [-8.03, -9.976, -5.685], [-3.997, -10.09, -5.743], [-6.02, -10.033, -4.257], [-6.02, -6.02, -4.257], [-10.033, -10.033, -4.257], [-2.007, -6.02, -4.257], [-2.007, -2.007, -4.257], [-6.02, -2.007, -4.257], [-6.02, -8.027, -2.838], [-6.02, -4.013, -2.838], [-10.033, -8.027, -2.838], [-2.007, -4.013, -2.838], [-2.007, 0.0, -2.838], [-6.02, 0.0, -2.838], [-4.013, -12.04, -1.419], [-4.013, -8.027, -1.419], [-8.027, -12.04, -1.419], [-8.027, -8.027, -1.419], [-8.027, -4.013, -1.419], [-4.013, -4.013, -1.419], [-4.013, -10.033, 0.0], [-4.013, -6.02, 0.0], [-8.027, -10.033, 0.0], [-8.027, -6.02, 0.0], [-8.027, -2.007, 0.0], [-4.013, -2.007, 0.0], [-6.02, -2.007, 1.419], [-10.033, -10.033, 1.419], [-2.007, -2.007, 1.419], [-6.02, -10.033, 1.419], [-6.02, -6.02, 1.419], [-2.007, -6.02, 1.419], [-6.02, 0.0, 2.838], [-10.033, -8.027, 2.838], [-2.007, 0.0, 2.838], [-6.02, -8.027, 2.838], [-6.02, -4.013, 2.838], [-2.007, -4.013, 2.838], [-4.013, -4.013, 4.257], [-8.027, -12.04, 4.257], [-8.027, -4.013, 4.257], [-4.013, -12.04, 4.257], [-4.013, -8.027, 4.257], [-8.027, -8.027, 4.257], [-4.001, -2.0, 5.694], [-8.03, -10.02, 5.668], [-8.015, -2.014, 5.689], [-4.027, -10.038, 5.678], [-4.036, -6.016, 5.676], [-8.03, -6.035, 5.669], [-10.035, -9.965, 7.081], [-10.044, -6.108, 7.07], [-6.037, -10.078, 7.104], [-6.043, -5.966, 7.115], [-6.007, -1.929, 7.123], [-1.987, -2.091, 7.126], [-5.99, -8.026, 8.474], [-10.001, -11.915, 8.521], [-2.007, -4.164, 8.505], [-1.942, -0.081, 8.537], [-5.993, -3.92, 8.553], [-10.199, -8.034, 8.621], [-8.055, -8.045, 9.825], [-3.974, -11.656, 9.972], [-4.006, -4.377, 9.978], [-3.964, -0.047, 9.978], [-8.029, -4.014, 9.977], [-4.2, -8.032, 10.192], [-7.211, -6.024, 11.187], [-7.205, -10.039, 11.194], [-3.196, -2.453, 11.302], [-7.229, -1.359, 11.517], [-4.65, -6.065, 11.711], [-4.642, -9.984, 11.724], [-8.901, -3.092, 12.135], [-4.83, -0.835, 12.249], [-8.541, -7.934, 12.338], [-2.051, -5.6, 12.746], [-10.08, -10.264, 12.724], [-5.698, -3.457, 12.861], [-1.824, -0.512, 13.071], [-5.904, -7.993, 13.224], [-7.336, -5.501, 13.694], [-7.438, -10.387, 13.683], [-3.222, -7.949, 13.922], [-3.148, -2.937, 13.923], [-7.217, -0.526, 13.919], [-4.45, -5.596, 14.791], [-4.537, -10.299, 14.821], [-8.461, -3.122, 14.824], [-4.534, -0.701, 14.936], [-8.566, -7.93, 14.994], [-9.907, -10.328, 15.776], [-5.767, -7.955, 16.003], [-9.84, -5.481, 15.804], [-5.76, -3.304, 15.693], [-1.743, -0.742, 15.906], [-3.08, -7.936, 16.766], [-7.136, -5.572, 16.635], [-3.107, -3.114, 16.685], [-7.076, -0.76, 16.674], [-7.16, -10.368, 16.608], [-4.347, -0.702, 17.706], [-4.522, -10.466, 17.579], [-8.328, -8.021, 17.764], [-4.398, -5.495, 17.613], [-8.449, -3.129, 17.576], [-9.777, -10.333, 18.529], [-5.672, -7.949, 18.739], [-9.714, -5.528, 18.591], [-5.751, -3.133, 18.494], [-1.701, -0.751, 18.717], [-3.067, -3.148, 19.497], [-7.042, -0.678, 19.414], [-7.058, -10.4, 19.454], [-2.954, -7.794, 19.562], [-7.033, -5.533, 19.425]]}}, {"contact_face": "(100)", "contact_strains_percent": [-2.9, -2.9], "area_angstrom2": 80.5, "formula": "Ge76In32Pd41", "electron_barrier_eV": 0.61, "hole_barrier_eV": 0.05, "interface_energy_J_per_m2": 0.85, "depth_of_the_deepest_atom_whose_bonding_differs_from_the_bulks_angstrom": 4.0, "k_mesh": [4, 4, 1], "largest_force_eV_per_angstrom": 0.094, "relaxation_settled": true, "thickest_mixed_layer_angstrom": 0.7, "contact_atoms": 73, "contact_atoms_over_3.6_angstrom_from_the_semiconductors": 43, "structure_from_the_learned_potential": {"lattice_angstrom": [[4.013, 8.027, 0.0], [-8.027, 4.013, 0.0], [-1.893, 2.912, 36.919]], "species": ["In", "In", "In", "In", "In", "In", "In", "In", "Pd", "Pd", "Pd", "Pd", "Pd", "Pd", "Pd", "Pd", "Ge", "Ge", "Ge", "Ge", "Pd", "Ge", "Ge", "Ge", "Ge", "Ge", "Ge", "Ge", "Ge", "Ge", "Ge", "Ge", "Ge", "Ge", "Ge", "Ge", "Ge", "Ge", "Ge", "Ge", "Ge", "Ge", "Ge", "Ge", "Ge", "Ge", "Ge", "Ge", "Ge", "Ge", "Ge", "Ge", "Ge", "Ge", "Ge", "Ge", "Ge", "Ge", "Ge", "Ge", "Ge", "Ge", "Ge", "Ge", "Ge", "Ge", "Ge", "Ge", "Ge", "Ge", "Ge", "Ge", "Ge", "Ge", "Ge", "Ge", "Ge", "Ge", "Ge", "Ge", "Ge", "Ge", "Ge", "Ge", "Ge", "Ge", "Ge", "Ge", "Ge", "Ge", "Ge", "Ge", "Pd", "Pd", "Ge", "Pd", "Pd", "Pd", "Pd", "Pd", "Pd", "In", "In", "In", "In", "In", "In", "In", "In", "Pd", "Pd", "Pd", "Pd", "Pd", "Pd", "Pd", "Pd", "In", "In", "In", "In", "In", "In", "In", "In", "Pd", "Pd", "Pd", "Pd", "Pd", "Pd", "Pd", "Pd", "In", "In", "In", "In", "In", "In", "In", "In", "Pd", "Pd", "Pd", "Pd", "Pd", "Pd", "Pd", "Pd"], "cartesian_positions_angstrom": [[3.362, 6.968, -13.595], [-2.679, 4.842, -13.542], [-1.691, 1.976, -13.522], [-3.661, 7.747, -13.412], [1.253, 2.933, -13.384], [0.281, 5.933, -13.437], [-5.781, 3.778, -13.405], [-0.622, 8.838, -13.384], [-4.786, 5.72, -11.916], [2.427, 5.054, -11.899], [-2.683, 9.675, -11.846], [1.498, 8.004, -11.848], [-0.79, 4.114, -11.662], [-3.637, 2.945, -11.548], [0.048, 1.322, -11.411], [-1.128, 7.02, -10.993], [-4.355, 10.964, -10.559], [-2.762, 5.281, -10.429], [0.917, 5.97, -10.145], [-1.93, 1.938, -10.027], [-3.863, 7.551, -10.009], [-6.167, 6.036, -9.9], [-1.362, 10.333, -9.89], [-1.743, 8.171, -8.792], [1.874, 4.148, -8.655], [2.057, 7.903, -8.613], [-2.064, 3.903, -8.491], [-5.974, 4.127, -8.382], [-3.961, 8.071, -7.325], [0.05, 7.98, -7.118], [-0.033, 4.02, -7.09], [4.011, 8.022, -7.073], [-3.994, 4.012, -6.995], [0.0, 9.991, -5.662], [-3.998, 6.103, -5.724], [-4.003, 9.999, -5.721], [-0.01, 2.008, -5.67], [-0.008, 6.011, -5.666], [2.007, 6.02, -4.257], [-2.007, 2.007, -4.257], [-2.007, 6.02, -4.257], [-2.007, 10.033, -4.257], [-6.02, 6.02, -4.257], [2.007, 8.027, -2.838], [-2.007, 4.013, -2.838], [-2.007, 8.027, -2.838], [-6.02, 4.013, -2.838], [-6.02, 8.027, -2.838], [-4.013, 8.027, -1.419], [0.0, 0.0, -1.419], [0.0, 4.013, -1.419], [0.0, 8.027, -1.419], [-4.013, 4.013, -1.419], [-4.013, 10.033, 0.0], [0.0, 2.007, 0.0], [0.0, 6.02, 0.0], [0.0, 10.033, 0.0], [-4.013, 6.02, 0.0], [-2.007, 6.02, 1.419], [-2.007, 10.033, 1.419], [-6.02, 6.02, 1.419], [2.007, 6.02, 1.419], [-2.007, 2.007, 1.419], [-2.007, 8.027, 2.838], [-6.02, 4.013, 2.838], [-6.02, 8.027, 2.838], [2.007, 8.027, 2.838], [-2.007, 4.013, 2.838], [0.0, 4.013, 4.257], [0.0, 8.027, 4.257], [-4.013, 4.013, 4.257], [-4.013, 8.027, 4.257], [0.0, 0.0, 4.257], [0.032, 6.04, 5.685], [-0.016, 10.03, 5.716], [-3.956, 6.005, 5.671], [-4.055, 10.038, 5.672], [-0.004, 2.001, 5.712], [-1.943, 6.048, 7.127], [-5.957, 5.933, 7.07], [-2.068, 10.038, 7.088], [1.994, 6.061, 7.15], [-2.026, 2.042, 7.184], [1.929, 3.936, 8.454], [-2.326, 8.065, 8.515], [-1.948, 4.082, 8.667], [2.257, 8.069, 8.622], [-6.007, 3.95, 8.624], [-0.354, 5.936, 10.085], [-3.856, 5.087, 9.97], [-0.718, 8.728, 10.296], [0.323, 2.762, 10.021], [-4.244, 7.675, 9.975], [-7.851, 4.288, 10.144], [-4.466, 10.004, 10.622], [1.423, 7.573, 10.855], [-2.299, 6.71, 11.578], [-5.142, 3.091, 10.931], [-1.514, 3.921, 11.306], [1.436, 4.677, 11.408], [-5.75, 5.829, 11.58], [-2.568, 1.699, 12.729], [-1.61, 8.929, 13.0], [-6.774, 3.77, 13.042], [-4.525, 7.785, 13.055], [-3.612, 4.676, 13.028], [-0.435, 5.795, 13.232], [0.325, 2.763, 13.184], [2.439, 6.778, 13.265], [-2.54, 6.792, 14.731], [-1.665, 3.752, 14.8], [1.515, 4.684, 14.891], [-5.569, 5.721, 14.758], [-4.622, 2.779, 14.754], [0.399, 7.977, 14.757], [-0.632, 0.802, 14.894], [-3.566, 9.772, 14.851], [-1.582, 8.79, 16.556], [-0.593, 5.789, 16.508], [2.404, 6.784, 16.535], [-4.542, 7.722, 16.543], [-3.591, 4.792, 16.534], [-2.625, 1.818, 16.552], [0.416, 2.761, 16.553], [-6.585, 3.772, 16.535], [-2.558, 6.774, 18.329], [-1.571, 3.796, 18.316], [1.425, 4.764, 18.184], [-5.609, 5.77, 18.306], [-4.582, 2.798, 18.305], [0.44, 7.788, 18.244], [-0.6, 0.759, 18.202], [-3.616, 9.78, 18.252], [-1.551, 8.807, 19.971], [-0.517, 5.795, 20.002], [2.411, 6.762, 20.017], [-4.643, 7.792, 19.987], [-3.592, 4.791, 20.001], [-2.552, 1.746, 20.008], [0.402, 2.75, 20.021], [-6.641, 3.762, 19.979], [-2.553, 6.846, 21.634], [-1.562, 3.867, 21.703], [1.368, 4.728, 21.836], [-5.649, 5.73, 21.707], [-4.597, 2.79, 21.678], [0.436, 7.792, 21.788], [-0.544, 0.641, 21.826], [-3.57, 9.761, 21.681]]}, "structure_relaxed_in_r2scan": {"lattice_angstrom": [[4.013, 8.027, 0.0], [-8.027, 4.013, 0.0], [-1.891, 2.923, 36.837]], "species": ["In", "In", "In", "In", "In", "In", "In", "In", "Pd", "Pd", "Pd", "Pd", "Pd", "Pd", "Pd", "Pd", "Ge", "Ge", "Ge", "Ge", "Pd", "Ge", "Ge", "Ge", "Ge", "Ge", "Ge", "Ge", "Ge", "Ge", "Ge", "Ge", "Ge", "Ge", "Ge", "Ge", "Ge", "Ge", "Ge", "Ge", "Ge", "Ge", "Ge", "Ge", "Ge", "Ge", "Ge", "Ge", "Ge", "Ge", "Ge", "Ge", "Ge", "Ge", "Ge", "Ge", "Ge", "Ge", "Ge", "Ge", "Ge", "Ge", "Ge", "Ge", "Ge", "Ge", "Ge", "Ge", "Ge", "Ge", "Ge", "Ge", "Ge", "Ge", "Ge", "Ge", "Ge", "Ge", "Ge", "Ge", "Ge", "Ge", "Ge", "Ge", "Ge", "Ge", "Ge", "Ge", "Ge", "Ge", "Ge", "Ge", "Pd", "Pd", "Ge", "Pd", "Pd", "Pd", "Pd", "Pd", "Pd", "In", "In", "In", "In", "In", "In", "In", "In", "Pd", "Pd", "Pd", "Pd", "Pd", "Pd", "Pd", "Pd", "In", "In", "In", "In", "In", "In", "In", "In", "Pd", "Pd", "Pd", "Pd", "Pd", "Pd", "Pd", "Pd", "In", "In", "In", "In", "In", "In", "In", "In", "Pd", "Pd", "Pd", "Pd", "Pd", "Pd", "Pd", "Pd"], "cartesian_positions_angstrom": [[3.358, 6.977, -13.578], [-2.71, 4.826, -13.49], [-1.683, 1.951, -13.536], [-3.687, 7.75, -13.384], [1.251, 2.942, -13.316], [0.24, 5.908, -13.36], [-5.783, 3.801, -13.376], [-0.634, 8.783, -13.429], [-4.757, 5.712, -11.872], [2.414, 5.09, -11.898], [-2.638, 9.678, -11.909], [1.498, 8.016, -11.903], [-0.872, 4.009, -11.695], [-3.721, 2.779, -11.617], [0.06, 1.266, -11.431], [-1.013, 7.031, -10.939], [-4.28, 10.952, -10.541], [-2.717, 5.378, -10.412], [1.092, 6.118, -10.005], [-1.944, 1.935, -10.052], [-3.829, 7.641, -10.052], [-6.191, 6.036, -9.903], [-1.391, 10.295, -9.871], [-1.739, 8.146, -8.757], [1.869, 4.115, -8.639], [2.036, 7.989, -8.525], [-2.075, 3.909, -8.529], [-5.98, 4.135, -8.396], [-3.949, 8.06, -7.328], [0.034, 8.003, -7.054], [-0.053, 4.031, -7.091], [4.021, 8.021, -7.062], [-4.0, 4.0, -7.002], [-0.004, 10.01, -5.639], [-3.994, 6.096, -5.732], [-4.008, 9.992, -5.72], [-0.01, 2.014, -5.671], [-0.007, 6.01, -5.649], [2.007, 6.02, -4.257], [-2.007, 2.007, -4.257], [-2.007, 6.02, -4.257], [-2.007, 10.033, -4.257], [-6.02, 6.02, -4.257], [2.007, 8.027, -2.838], [-2.007, 4.013, -2.838], [-2.007, 8.027, -2.838], [-6.02, 4.013, -2.838], [-6.02, 8.027, -2.838], [-4.013, 8.027, -1.419], [0.0, 0.0, -1.419], [0.0, 4.013, -1.419], [0.0, 8.027, -1.419], [-4.013, 4.013, -1.419], [-4.013, 10.033, 0.0], [0.0, 2.007, 0.0], [0.0, 6.02, 0.0], [0.0, 10.033, 0.0], [-4.013, 6.02, 0.0], [-2.007, 6.02, 1.419], [-2.007, 10.033, 1.419], [-6.02, 6.02, 1.419], [2.007, 6.02, 1.419], [-2.007, 2.007, 1.419], [-2.007, 8.027, 2.838], [-6.02, 4.013, 2.838], [-6.02, 8.027, 2.838], [2.007, 8.027, 2.838], [-2.007, 4.013, 2.838], [0.0, 4.013, 4.257], [0.0, 8.027, 4.257], [-4.013, 4.013, 4.257], [-4.013, 8.027, 4.257], [0.0, 0.0, 4.257], [0.021, 6.043, 5.675], [-0.002, 10.03, 5.701], [-3.945, 6.0, 5.661], [-4.045, 10.04, 5.664], [-0.003, 1.996, 5.708], [-1.951, 6.058, 7.126], [-5.94, 5.924, 7.052], [-2.051, 10.035, 7.065], [1.994, 6.066, 7.134], [-2.022, 2.029, 7.186], [1.959, 3.939, 8.405], [-2.321, 8.084, 8.508], [-1.911, 4.077, 8.663], [2.299, 8.054, 8.608], [-5.986, 3.944, 8.596], [-0.336, 5.983, 10.153], [-3.806, 5.089, 9.998], [-0.739, 8.722, 10.331], [0.362, 2.808, 10.011], [-4.25, 7.735, 9.985], [-7.822, 4.306, 10.146], [-4.404, 10.049, 10.722], [1.455, 7.628, 10.859], [-2.34, 6.689, 11.597], [-5.15, 3.119, 10.907], [-1.555, 3.901, 11.307], [1.432, 4.705, 11.475], [-5.746, 5.852, 11.567], [-2.573, 1.696, 12.776], [-1.611, 8.91, 13.017], [-6.767, 3.761, 13.03], [-4.532, 7.809, 13.08], [-3.626, 4.658, 13.035], [-0.47, 5.77, 13.246], [0.326, 2.757, 13.176], [2.399, 6.801, 13.27], [-2.556, 6.803, 14.748], [-1.674, 3.697, 14.812], [1.482, 4.73, 14.915], [-5.558, 5.713, 14.783], [-4.616, 2.744, 14.742], [0.386, 7.918, 14.846], [-0.6, 0.779, 14.913], [-3.586, 9.826, 14.863], [-1.602, 8.802, 16.558], [-0.613, 5.78, 16.506], [2.419, 6.799, 16.562], [-4.552, 7.74, 16.52], [-3.585, 4.77, 16.516], [-2.627, 1.801, 16.563], [0.42, 2.768, 16.534], [-6.564, 3.758, 16.538], [-2.604, 6.759, 18.298], [-1.569, 3.793, 18.275], [1.411, 4.771, 18.191], [-5.595, 5.762, 18.234], [-4.575, 2.792, 18.315], [0.415, 7.783, 18.193], [-0.558, 0.784, 18.219], [-3.622, 9.769, 18.246], [-1.568, 8.79, 19.94], [-0.534, 5.805, 19.967], [2.394, 6.777, 19.98], [-4.657, 7.775, 19.951], [-3.591, 4.776, 19.982], [-2.55, 1.741, 19.983], [0.412, 2.758, 19.993], [-6.641, 3.76, 19.955], [-2.578, 6.831, 21.608], [-1.519, 3.872, 21.67], [1.383, 4.754, 21.78], [-5.651, 5.744, 21.678], [-4.629, 2.743, 21.616], [0.408, 7.789, 21.76], [-0.575, 0.68, 21.76], [-3.624, 9.735, 21.631]]}}, {"contact_face": "(110)", "contact_strains_percent": [6.4, 0.3], "area_angstrom2": 96.6, "formula": "Ge108In35Pd36", "electron_barrier_eV": 0.62, "hole_barrier_eV": 0.03, "interface_energy_J_per_m2": 0.71, "k_mesh": [4, 2, 1], "largest_force_eV_per_angstrom": 0.057, "relaxation_settled": true, "thickest_mixed_layer_angstrom": 0.0, "contact_atoms": 71, "contact_atoms_over_3.6_angstrom_from_the_semiconductors": 48, "structure_from_the_learned_potential": {"lattice_angstrom": [[8.027, 0.0, 0.0], [0.0, 12.04, 0.0], [-4.09, 3.727, 39.637]], "species": ["In", "In", "In", "In", "In", "In", "Pd", "Pd", "Pd", "Pd", "Pd", "Pd", "In", "In", "Pd", "Pd", "Pd", "Pd", "Pd", "Pd", "In", "In", "In", "In", "Ge", "Ge", "Ge", "Ge", "Ge", "Ge", "Ge", "Ge", "Ge", "Ge", "Ge", "Ge", "Ge", "Ge", "Ge", "Ge", "Ge", "Ge", "Ge", "Ge", "Ge", "Ge", "Ge", "Ge", "Ge", "Ge", "Ge", "Ge", "Ge", "Ge", "Ge", "Ge", "Ge", "Ge", "Ge", "Ge", "Ge", "Ge", "Ge", "Ge", "Ge", "Ge", "Ge", "Ge", "Ge", "Ge", "Ge", "Ge", "Ge", "Ge", "Ge", "Ge", "Ge", "Ge", "Ge", "Ge", "Ge", "Ge", "Ge", "Ge", "Ge", "Ge", "Ge", "Ge", "Ge", "Ge", "Ge", "Ge", "Ge", "Ge", "Ge", "Ge", "Ge", "Ge", "Ge", "Ge", "Ge", "Ge", "Ge", "Ge", "Ge", "Ge", "Ge", "Ge", "Ge", "Ge", "Ge", "Ge", "Ge", "Ge", "Ge", "Ge", "Ge", "Ge", "Ge", "Ge", "Ge", "Ge", "Ge", "Ge", "Ge", "Ge", "Ge", "Ge", "Ge", "Ge", "Ge", "Ge", "In", "In", "In", "In", "Pd", "Pd", "Pd", "Pd", "Pd", "Pd", "In", "In", "Pd", "In", "Pd", "Pd", "Pd", "Pd", "In", "Pd", "In", "In", "In", "Pd", "Pd", "Pd", "Pd", "Pd", "Pd", "In", "In", "In", "In", "In", "In", "Pd", "Pd", "Pd", "Pd", "Pd", "Pd", "In", "In", "In", "In", "In", "In"], "cartesian_positions_angstrom": [[7.426, 3.907, -17.338], [4.68, 0.096, -17.379], [2.009, 8.044, -17.292], [2.022, 2.017, -17.163], [4.669, 5.971, -17.09], [7.418, 10.088, -17.114], [4.584, 3.094, -17.262], [7.499, 0.926, -17.27], [7.454, 6.62, -17.11], [2.064, 5.117, -17.206], [1.999, 10.997, -17.232], [4.622, 9.42, -17.137], [6.034, 8.034, -15.24], [6.041, 2.0, -15.168], [6.076, 4.731, -15.008], [5.994, 11.306, -15.034], [3.471, 0.834, -15.011], [0.582, 3.188, -14.974], [0.639, 8.673, -14.96], [3.393, 7.394, -14.967], [3.25, 3.879, -14.893], [0.8, 0.128, -14.893], [0.891, 5.981, -14.812], [3.16, 10.083, -14.845], [4.644, 12.031, -12.881], [7.422, 4.04, -12.861], [7.444, 8.096, -12.774], [4.619, 7.968, -12.779], [7.296, 11.961, -12.724], [4.768, 4.103, -12.716], [7.872, 2.004, -11.452], [4.193, 2.019, -11.457], [7.94, 6.041, -11.44], [4.12, 10.032, -11.455], [7.894, 10.036, -11.331], [4.162, 6.034, -11.333], [2.019, 2.011, -10.185], [2.013, 6.023, -10.096], [2.02, 10.042, -10.102], [6.03, 2.011, -9.831], [5.979, 10.031, -9.826], [6.073, 6.036, -9.822], [2.01, 3.996, -8.652], [2.014, 0.026, -8.652], [2.012, 8.034, -8.622], [6.015, 12.044, -8.445], [6.037, 4.019, -8.446], [6.024, 8.034, -8.429], [0.045, 12.045, -7.124], [3.978, 4.015, -7.125], [0.052, 4.008, -7.112], [3.97, 0.012, -7.113], [0.046, 8.039, -7.102], [3.976, 8.022, -7.102], [3.998, 2.015, -5.685], [3.996, 6.014, -5.683], [3.996, 10.04, -5.687], [0.018, 2.005, -5.685], [0.019, 6.021, -5.687], [0.02, 10.045, -5.683], [6.02, 10.033, -4.257], [6.02, 2.007, -4.257], [6.02, 6.02, -4.257], [2.007, 10.033, -4.257], [2.007, 2.007, -4.257], [2.007, 6.02, -4.257], [6.02, 12.04, -2.838], [6.02, 4.013, -2.838], [6.02, 8.027, -2.838], [2.007, 12.04, -2.838], [2.007, 4.013, -2.838], [2.007, 8.027, -2.838], [0.0, 8.027, -1.419], [0.0, 0.0, -1.419], [0.0, 4.013, -1.419], [4.013, 8.027, -1.419], [4.013, 0.0, -1.419], [4.013, 4.013, -1.419], [0.0, 10.033, 0.0], [0.0, 2.007, 0.0], [0.0, 6.02, 0.0], [4.013, 10.033, 0.0], [4.013, 2.007, 0.0], [4.013, 6.02, 0.0], [2.007, 6.02, 1.419], [2.007, 10.033, 1.419], [2.007, 2.007, 1.419], [6.02, 6.02, 1.419], [6.02, 10.033, 1.419], [6.02, 2.007, 1.419], [2.007, 8.027, 2.838], [2.007, 12.04, 2.838], [2.007, 4.013, 2.838], [6.02, 8.027, 2.838], [6.02, 12.04, 2.838], [6.02, 4.013, 2.838], [4.013, 4.013, 4.257], [4.013, 8.027, 4.257], [4.013, 0.0, 4.257], [8.027, 4.013, 4.257], [8.027, 8.027, 4.257], [8.027, 0.0, 4.257], [3.97, 6.017, 5.685], [3.973, 10.029, 5.687], [3.98, 2.013, 5.687], [8.058, 6.024, 5.686], [8.059, 10.024, 5.693], [8.057, 2.01, 5.684], [6.012, 6.015, 7.014], [6.012, 10.007, 7.025], [6.02, 2.03, 7.026], [2.002, 2.007, 7.2], [2.0, 6.026, 7.21], [2.005, 10.016, 7.22], [6.027, 12.038, 8.36], [5.976, 7.995, 8.421], [6.036, 4.037, 8.428], [1.992, 4.016, 8.682], [2.016, 12.038, 8.681], [1.998, 8.014, 8.73], [4.167, 12.019, 9.938], [7.895, 12.016, 9.941], [4.123, 4.035, 9.959], [7.853, 8.003, 9.978], [7.919, 4.041, 10.025], [4.129, 7.981, 10.066], [4.733, 2.027, 11.221], [7.252, 10.032, 11.265], [7.431, 1.974, 11.361], [4.634, 10.068, 11.413], [7.408, 6.044, 11.464], [4.607, 5.927, 11.488], [3.166, 1.8, 13.358], [0.754, 9.789, 13.4], [3.35, 7.788, 13.384], [0.516, 3.937, 13.393], [6.034, 5.664, 13.545], [6.051, 2.37, 13.457], [3.142, 4.983, 13.399], [0.584, 1.001, 13.476], [0.785, 6.757, 13.417], [3.428, 10.614, 13.532], [6.037, 11.654, 13.68], [7.152, 7.625, 15.374], [2.05, 3.016, 15.582], [4.725, 3.916, 15.4], [1.859, 8.592, 15.627], [4.544, 0.948, 15.648], [7.397, 10.491, 15.743], [4.498, 6.937, 15.734], [1.946, 11.777, 15.612], [7.401, 4.55, 15.809], [4.602, 9.764, 15.792], [1.926, 5.784, 15.758], [7.409, 1.716, 15.812], [3.296, 11.038, 17.988], [3.35, 4.65, 17.866], [0.646, 0.444, 18.022], [6.021, 8.657, 17.842], [0.534, 6.856, 17.898], [5.892, 2.786, 17.839], [5.973, 11.776, 17.88], [5.952, 5.75, 17.801], [3.212, 1.797, 17.85], [0.701, 9.688, 17.944], [3.262, 7.784, 18.009], [0.638, 3.708, 18.036], [1.935, 8.849, 20.247], [1.975, 2.525, 20.188], [7.323, 10.672, 20.17], [4.618, 6.492, 20.098], [7.282, 5.01, 20.118], [4.608, 0.852, 20.119], [4.638, 9.785, 20.1], [4.669, 3.689, 20.127], [1.969, 11.732, 20.403], [7.231, 7.807, 20.157], [1.942, 5.744, 20.121], [7.284, 1.695, 20.099]]}, "structure_relaxed_in_r2scan": {"lattice_angstrom": [[8.027, 0.0, 0.0], [0.0, 12.04, 0.0], [-4.088, 3.74, 39.63]], "species": ["In", "In", "In", "In", "In", "In", "Pd", "Pd", "Pd", "Pd", "Pd", "Pd", "In", "In", "Pd", "Pd", "Pd", "Pd", "Pd", "Pd", "In", "In", "In", "In", "Ge", "Ge", "Ge", "Ge", "Ge", "Ge", "Ge", "Ge", "Ge", "Ge", "Ge", "Ge", "Ge", "Ge", "Ge", "Ge", "Ge", "Ge", "Ge", "Ge", "Ge", "Ge", "Ge", "Ge", "Ge", "Ge", "Ge", "Ge", "Ge", "Ge", "Ge", "Ge", "Ge", "Ge", "Ge", "Ge", "Ge", "Ge", "Ge", "Ge", "Ge", "Ge", "Ge", "Ge", "Ge", "Ge", "Ge", "Ge", "Ge", "Ge", "Ge", "Ge", "Ge", "Ge", "Ge", "Ge", "Ge", "Ge", "Ge", "Ge", "Ge", "Ge", "Ge", "Ge", "Ge", "Ge", "Ge", "Ge", "Ge", "Ge", "Ge", "Ge", "Ge", "Ge", "Ge", "Ge", "Ge", "Ge", "Ge", "Ge", "Ge", "Ge", "Ge", "Ge", "Ge", "Ge", "Ge", "Ge", "Ge", "Ge", "Ge", "Ge", "Ge", "Ge", "Ge", "Ge", "Ge", "Ge", "Ge", "Ge", "Ge", "Ge", "Ge", "Ge", "Ge", "Ge", "Ge", "Ge", "In", "In", "In", "In", "Pd", "Pd", "Pd", "Pd", "Pd", "Pd", "In", "In", "Pd", "In", "Pd", "Pd", "Pd", "Pd", "In", "Pd", "In", "In", "In", "Pd", "Pd", "Pd", "Pd", "Pd", "Pd", "In", "In", "In", "In", "In", "In", "Pd", "Pd", "Pd", "Pd", "Pd", "Pd", "In", "In", "In", "In", "In", "In"], "cartesian_positions_angstrom": [[7.432, 3.918, -17.348], [4.717, 0.066, -17.401], [1.994, 8.053, -17.295], [2.04, 2.018, -17.103], [4.687, 5.954, -17.068], [7.399, 10.106, -17.125], [4.642, 3.041, -17.273], [7.478, 0.999, -17.292], [7.431, 6.621, -17.131], [2.059, 5.169, -17.175], [2.003, 11.001, -17.222], [4.621, 9.39, -17.163], [6.027, 8.042, -15.225], [6.045, 1.99, -15.159], [6.05, 4.702, -15.015], [6.042, 11.305, -15.038], [3.486, 0.736, -15.046], [0.583, 3.244, -14.995], [0.613, 8.649, -14.986], [3.403, 7.403, -14.989], [3.266, 3.85, -14.89], [0.782, 0.163, -14.9], [0.899, 5.986, -14.802], [3.127, 10.062, -14.841], [4.685, 12.022, -12.858], [7.378, 4.038, -12.831], [7.418, 8.101, -12.754], [4.625, 7.954, -12.757], [7.313, 11.974, -12.691], [4.754, 4.09, -12.686], [7.885, 2.01, -11.434], [4.184, 2.007, -11.445], [7.916, 6.045, -11.426], [4.136, 10.017, -11.443], [7.91, 10.033, -11.318], [4.137, 6.024, -11.315], [2.022, 2.007, -10.158], [1.991, 6.026, -10.077], [2.035, 10.035, -10.086], [6.028, 2.007, -9.829], [5.991, 10.032, -9.819], [6.053, 6.028, -9.812], [2.008, 3.997, -8.645], [2.016, 0.019, -8.646], [2.012, 8.032, -8.616], [6.016, 12.044, -8.447], [6.03, 4.011, -8.448], [6.023, 8.031, -8.432], [0.044, 12.041, -7.121], [3.976, 4.015, -7.12], [0.047, 4.004, -7.112], [3.972, 0.012, -7.111], [0.044, 8.038, -7.103], [3.976, 8.022, -7.101], [3.995, 2.013, -5.684], [3.993, 6.015, -5.683], [3.994, 10.039, -5.688], [0.02, 2.002, -5.685], [0.02, 6.018, -5.69], [0.022, 10.042, -5.682], [6.02, 10.033, -4.257], [6.02, 2.007, -4.257], [6.02, 6.02, -4.257], [2.007, 10.033, -4.257], [2.007, 2.007, -4.257], [2.007, 6.02, -4.257], [6.02, 12.04, -2.838], [6.02, 4.013, -2.838], [6.02, 8.027, -2.838], [2.007, 12.04, -2.838], [2.007, 4.013, -2.838], [2.007, 8.027, -2.838], [0.0, 8.027, -1.419], [0.0, 0.0, -1.419], [0.0, 4.013, -1.419], [4.013, 8.027, -1.419], [4.013, 0.0, -1.419], [4.013, 4.013, -1.419], [0.0, 10.033, 0.0], [0.0, 2.007, 0.0], [0.0, 6.02, 0.0], [4.013, 10.033, 0.0], [4.013, 2.007, 0.0], [4.013, 6.02, 0.0], [2.007, 6.02, 1.419], [2.007, 10.033, 1.419], [2.007, 2.007, 1.419], [6.02, 6.02, 1.419], [6.02, 10.033, 1.419], [6.02, 2.007, 1.419], [2.007, 8.027, 2.838], [2.007, 12.04, 2.838], [2.007, 4.013, 2.838], [6.02, 8.027, 2.838], [6.02, 12.04, 2.838], [6.02, 4.013, 2.838], [4.013, 4.013, 4.257], [4.013, 8.027, 4.257], [4.013, 0.0, 4.257], [8.027, 4.013, 4.257], [8.027, 8.027, 4.257], [8.027, 0.0, 4.257], [3.969, 6.02, 5.68], [3.98, 10.031, 5.682], [3.981, 2.013, 5.685], [8.06, 6.027, 5.681], [8.063, 10.024, 5.686], [8.054, 2.011, 5.681], [6.012, 6.014, 7.01], [6.019, 10.013, 7.022], [6.02, 2.031, 7.034], [2.0, 2.011, 7.186], [2.001, 6.034, 7.2], [2.012, 10.026, 7.202], [6.035, 12.038, 8.364], [5.985, 7.998, 8.409], [6.021, 4.046, 8.43], [1.972, 4.02, 8.648], [2.021, 12.048, 8.651], [2.022, 8.03, 8.7], [4.161, 12.019, 9.927], [7.913, 12.028, 9.941], [4.092, 4.044, 9.948], [7.877, 8.013, 9.946], [7.91, 4.074, 10.014], [4.148, 7.975, 10.054], [4.723, 2.027, 11.189], [7.259, 10.036, 11.243], [7.41, 2.0, 11.329], [4.652, 10.07, 11.392], [7.472, 6.08, 11.465], [4.552, 5.928, 11.5], [3.224, 1.774, 13.386], [0.709, 9.719, 13.42], [3.326, 7.797, 13.394], [0.518, 3.945, 13.396], [6.052, 5.633, 13.472], [6.036, 2.312, 13.449], [3.133, 5.03, 13.462], [0.618, 1.092, 13.499], [0.771, 6.745, 13.485], [3.447, 10.552, 13.553], [6.061, 11.617, 13.657], [7.139, 7.634, 15.412], [2.055, 3.049, 15.581], [4.743, 3.9, 15.366], [1.862, 8.582, 15.67], [4.58, 0.809, 15.672], [7.357, 10.49, 15.777], [4.509, 6.886, 15.728], [1.921, 11.747, 15.533], [7.371, 4.576, 15.812], [4.618, 9.718, 15.801], [1.912, 5.789, 15.833], [7.39, 1.744, 15.805], [3.294, 11.051, 17.922], [3.406, 4.562, 17.823], [0.62, 0.45, 17.959], [5.97, 8.663, 17.93], [0.532, 6.977, 17.931], [5.905, 2.733, 17.874], [5.972, 11.758, 17.916], [5.968, 5.752, 17.811], [3.201, 1.776, 17.802], [0.71, 9.729, 17.946], [3.284, 7.764, 18.007], [0.621, 3.734, 18.025], [1.955, 8.834, 20.216], [1.91, 2.468, 20.119], [7.343, 10.639, 20.201], [4.625, 6.471, 20.107], [7.311, 5.062, 20.154], [4.587, 0.92, 20.127], [4.621, 9.838, 20.109], [4.679, 3.702, 20.141], [1.971, 11.722, 20.384], [7.22, 7.824, 20.208], [1.958, 5.749, 20.062], [7.278, 1.66, 20.104]]}}, {"contact_face": "(110)", "contact_strains_percent": [6.4, 0.3], "area_angstrom2": 96.6, "formula": "Ge91In36Pd38", "electron_barrier_eV": 0.64, "hole_barrier_eV": 0.01, "interface_energy_J_per_m2": 0.81, "k_mesh": [6, 2, 1], "largest_force_eV_per_angstrom": 0.098, "relaxation_settled": true, "thickest_mixed_layer_angstrom": 0.4, "contact_atoms": 74, "contact_atoms_over_3.6_angstrom_from_the_semiconductors": 47, "structure_from_the_learned_potential": {"lattice_angstrom": [[4.013, 4.013, 0.0], [-12.04, 12.04, 0.0], [-6.724, 4.785, 35.508]], "species": ["In", "In", "In", "In", "In", "Pd", "Pd", "Pd", "Pd", "Pd", "In", "Pd", "Pd", "Pd", "Pd", "In", "In", "In", "In", "Pd", "In", "In", "Pd", "Pd", "Ge", "Pd", "Ge", "Ge", "Ge", "Ge", "Ge", "Ge", "Ge", "Ge", "Ge", "Ge", "Ge", "Ge", "Ge", "Ge", "Ge", "Ge", "Ge", "Ge", "Ge", "Ge", "Ge", "Ge", "Ge", "Ge", "Ge", "Ge", "Ge", "Ge", "Ge", "Ge", "Ge", "Ge", "Ge", "Ge", "Ge", "Ge", "Ge", "Ge", "Ge", "Ge", "Ge", "Ge", "Ge", "Ge", "Ge", "Ge", "Ge", "Ge", "Ge", "Ge", "Ge", "Ge", "Ge", "Ge", "Ge", "Ge", "Ge", "Ge", "Ge", "Ge", "Ge", "Ge", "Ge", "Ge", "Ge", "Ge", "Ge", "Ge", "Ge", "Ge", "Ge", "Ge", "Ge", "Ge", "Ge", "Ge", "Ge", "Ge", "Ge", "Ge", "Ge", "Ge", "Ge", "Ge", "Ge", "Ge", "Pd", "Ge", "Ge", "Ge", "Ge", "In", "In", "In", "In", "In", "In", "Pd", "Pd", "Pd", "Pd", "Pd", "Pd", "Pd", "Pd", "Pd", "Pd", "Pd", "Pd", "In", "In", "In", "In", "In", "In", "Pd", "Pd", "Pd", "Pd", "Pd", "Pd", "In", "In", "In", "In", "In", "In", "Pd", "Pd", "Pd", "Pd", "Pd", "Pd", "In", "In", "In", "In", "In", "In"], "cartesian_positions_angstrom": [[-0.409, 6.572, -14.67], [-9.18, 13.967, -14.599], [-0.671, 2.237, -14.603], [-5.916, 13.516, -14.597], [-6.626, 9.004, -14.444], [-2.302, 4.466, -14.496], [-4.64, 11.022, -14.484], [1.326, 4.232, -14.603], [-11.247, 11.952, -14.659], [-7.916, 11.457, -14.58], [-2.927, 8.674, -14.136], [-4.931, 6.79, -13.921], [1.228, 2.118, -12.459], [1.272, 6.314, -12.452], [-1.982, 6.49, -12.35], [-9.727, 11.693, -12.357], [-4.186, 4.607, -12.377], [-6.333, 11.755, -12.258], [-0.54, 4.189, -12.235], [-5.228, 9.237, -12.122], [-3.173, 11.043, -12.009], [3.077, 4.258, -12.213], [-8.126, 9.638, -11.67], [-8.04, 13.832, -11.61], [-4.078, 7.232, -11.335], [-0.616, 2.234, -10.327], [-6.061, 13.938, -10.063], [-10.097, 14.021, -10.048], [-6.328, 9.86, -9.957], [-5.815, 6.072, -9.905], [0.985, 6.038, -9.973], [-1.572, 6.109, -9.913], [1.994, 4.054, -8.666], [-6.055, 11.949, -8.578], [-10.039, 11.987, -8.603], [-1.966, 3.996, -8.634], [-1.921, 8.084, -8.482], [-6.038, 7.985, -8.413], [-0.011, 0.015, -7.174], [-8.05, 12.029, -7.136], [0.026, 3.97, -7.141], [-4.072, 12.009, -7.084], [-3.924, 4.06, -7.08], [-3.974, 8.068, -7.087], [-8.039, 10.034, -5.689], [-8.035, 14.057, -5.713], [-3.995, 6.056, -5.666], [-4.016, 10.041, -5.648], [0.003, 1.988, -5.69], [0.006, 6.008, -5.703], [-2.007, 10.033, -4.257], [-6.02, 10.033, -4.257], [2.007, 6.02, -4.257], [-2.007, 6.02, -4.257], [-6.02, 14.047, -4.257], [2.007, 2.007, -4.257], [-6.02, 8.027, -2.838], [-6.02, 12.04, -2.838], [-2.007, 4.013, -2.838], [-2.007, 8.027, -2.838], [-10.033, 12.04, -2.838], [2.007, 4.013, -2.838], [0.0, 8.027, -1.419], [-4.013, 8.027, -1.419], [4.013, 4.013, -1.419], [0.0, 4.013, -1.419], [-4.013, 12.04, -1.419], [-8.027, 12.04, -1.419], [-4.013, 6.02, 0.0], [-4.013, 10.033, 0.0], [0.0, 2.007, 0.0], [0.0, 6.02, 0.0], [-8.027, 10.033, 0.0], [-8.027, 14.047, 0.0], [2.007, 6.02, 1.419], [-2.007, 6.02, 1.419], [-6.02, 14.047, 1.419], [2.007, 2.007, 1.419], [-2.007, 10.033, 1.419], [-6.02, 10.033, 1.419], [-2.007, 4.013, 2.838], [-2.007, 8.027, 2.838], [-10.033, 12.04, 2.838], [2.007, 4.013, 2.838], [-6.02, 8.027, 2.838], [-6.02, 12.04, 2.838], [4.013, 4.013, 4.257], [0.0, 4.013, 4.257], [-4.013, 12.04, 4.257], [-8.027, 12.04, 4.257], [0.0, 8.027, 4.257], [-4.013, 8.027, 4.257], [-0.033, 1.994, 5.675], [-0.039, 6.024, 5.717], [-8.035, 10.03, 5.699], [-8.094, 14.041, 5.655], [-4.004, 6.028, 5.712], [-3.924, 10.042, 5.664], [-5.929, 10.046, 7.028], [-6.116, 13.995, 7.075], [-2.025, 1.998, 7.115], [-10.09, 14.001, 7.111], [-5.981, 6.056, 7.187], [-2.039, 6.064, 7.203], [-5.988, 11.99, 8.519], [-10.016, 11.952, 8.554], [-5.926, 8.139, 8.554], [1.977, 3.968, 8.552], [-2.075, 3.991, 8.576], [-2.069, 8.105, 8.699], [-7.998, 8.658, 9.835], [-8.006, 11.213, 9.809], [0.807, 1.673, 9.984], [-8.095, 15.394, 9.939], [-0.058, 4.021, 9.997], [-4.026, 3.999, 10.116], [-4.074, 8.408, 10.189], [-4.043, 6.213, 11.746], [-0.514, 5.932, 11.917], [-1.077, 1.303, 12.013], [-9.822, 12.755, 12.104], [-6.59, 12.148, 12.057], [-7.306, 7.321, 12.099], [-2.444, 8.654, 12.173], [-8.634, 10.106, 12.063], [-5.398, 9.514, 12.189], [-2.435, 3.797, 12.218], [-7.806, 14.659, 12.26], [0.895, 3.326, 12.288], [-2.384, 6.232, 13.984], [-5.546, 6.618, 14.098], [1.269, 5.664, 14.239], [0.621, 1.101, 14.425], [-8.184, 12.532, 14.398], [-5.057, 11.687, 14.302], [-4.36, 4.143, 14.156], [-7.137, 9.778, 14.375], [2.62, 3.147, 14.451], [-10.184, 10.515, 14.451], [-3.91, 8.914, 14.403], [-0.788, 3.712, 14.375], [-7.66, 15.13, 16.787], [-8.593, 10.673, 16.718], [0.938, 3.612, 16.655], [-1.913, 8.623, 16.434], [-2.642, 3.972, 16.415], [-5.591, 9.738, 16.57], [-9.762, 13.136, 16.707], [-6.426, 12.437, 16.732], [-1.06, 1.542, 16.628], [-3.912, 6.577, 16.365], [-0.619, 6.023, 16.405], [-7.206, 7.274, 16.354], [-8.11, 13.045, 18.902], [-5.238, 11.28, 18.908], [0.715, 1.414, 19.045], [-2.274, 6.462, 18.638], [1.067, 5.845, 18.716], [-5.618, 6.867, 18.63], [-10.102, 10.923, 19.168], [-7.261, 9.253, 18.69], [2.649, 3.469, 18.99], [-4.243, 4.4, 18.646], [-0.921, 3.854, 18.717], [-3.727, 8.944, 18.563]]}, "structure_relaxed_in_r2scan": {"lattice_angstrom": [[4.013, 4.013, 0.0], [-12.04, 12.04, 0.0], [-6.922, 4.813, 35.559]], "species": ["In", "In", "In", "In", "In", "Pd", "Pd", "Pd", "Pd", "Pd", "In", "Pd", "Pd", "Pd", "Pd", "In", "In", "In", "In", "Pd", "In", "In", "Pd", "Pd", "Ge", "Pd", "Ge", "Ge", "Ge", "Ge", "Ge", "Ge", "Ge", "Ge", "Ge", "Ge", "Ge", "Ge", "Ge", "Ge", "Ge", "Ge", "Ge", "Ge", "Ge", "Ge", "Ge", "Ge", "Ge", "Ge", "Ge", "Ge", "Ge", "Ge", "Ge", "Ge", "Ge", "Ge", "Ge", "Ge", "Ge", "Ge", "Ge", "Ge", "Ge", "Ge", "Ge", "Ge", "Ge", "Ge", "Ge", "Ge", "Ge", "Ge", "Ge", "Ge", "Ge", "Ge", "Ge", "Ge", "Ge", "Ge", "Ge", "Ge", "Ge", "Ge", "Ge", "Ge", "Ge", "Ge", "Ge", "Ge", "Ge", "Ge", "Ge", "Ge", "Ge", "Ge", "Ge", "Ge", "Ge", "Ge", "Ge", "Ge", "Ge", "Ge", "Ge", "Ge", "Ge", "Ge", "Ge", "Ge", "Pd", "Ge", "Ge", "Ge", "Ge", "In", "In", "In", "In", "In", "In", "Pd", "Pd", "Pd", "Pd", "Pd", "Pd", "Pd", "Pd", "Pd", "Pd", "Pd", "Pd", "In", "In", "In", "In", "In", "In", "Pd", "Pd", "Pd", "Pd", "Pd", "Pd", "In", "In", "In", "In", "In", "In", "Pd", "Pd", "Pd", "Pd", "Pd", "Pd", "In", "In", "In", "In", "In", "In"], "cartesian_positions_angstrom": [[-0.376, 6.546, -14.592], [-9.03, 13.922, -14.595], [-0.583, 2.248, -14.616], [-5.748, 13.459, -14.609], [-6.511, 8.948, -14.419], [-2.291, 4.47, -14.519], [-4.491, 10.899, -14.46], [1.47, 4.204, -14.63], [-11.137, 11.947, -14.675], [-7.791, 11.429, -14.473], [-2.935, 8.551, -14.082], [-4.952, 6.639, -14.233], [1.297, 2.114, -12.497], [1.326, 6.319, -12.462], [-1.986, 6.507, -12.322], [-9.698, 11.656, -12.326], [-4.156, 4.741, -12.313], [-6.194, 11.753, -12.194], [-0.509, 4.203, -12.253], [-5.116, 9.169, -12.061], [-3.035, 11.017, -11.995], [3.136, 4.228, -12.245], [-8.048, 9.645, -11.695], [-8.02, 13.807, -11.531], [-3.687, 7.516, -10.8], [-0.556, 2.205, -10.421], [-5.992, 13.946, -10.024], [-10.101, 14.042, -10.011], [-6.329, 9.844, -9.925], [-5.631, 6.087, -9.938], [1.078, 6.033, -9.914], [-1.438, 6.018, -9.877], [1.963, 4.03, -8.586], [-6.064, 11.94, -8.563], [-10.041, 11.998, -8.59], [-2.024, 3.976, -8.58], [-2.063, 8.073, -8.562], [-6.066, 7.957, -8.395], [-0.019, 0.011, -7.155], [-8.06, 12.04, -7.12], [-0.016, 3.953, -7.097], [-4.092, 12.009, -7.063], [-4.02, 4.064, -7.093], [-4.031, 8.071, -7.045], [-8.038, 10.038, -5.688], [-8.036, 14.058, -5.703], [-4.012, 6.046, -5.657], [-4.017, 10.045, -5.631], [-0.004, 1.975, -5.669], [-0.009, 6.012, -5.707], [-2.007, 10.033, -4.257], [-6.02, 10.033, -4.257], [2.007, 6.02, -4.257], [-2.007, 6.02, -4.257], [-6.02, 14.047, -4.257], [2.007, 2.007, -4.257], [-6.02, 8.027, -2.838], [-6.02, 12.04, -2.838], [-2.007, 4.013, -2.838], [-2.007, 8.027, -2.838], [-10.033, 12.04, -2.838], [2.007, 4.013, -2.838], [0.0, 8.027, -1.419], [-4.013, 8.027, -1.419], [4.013, 4.013, -1.419], [0.0, 4.013, -1.419], [-4.013, 12.04, -1.419], [-8.027, 12.04, -1.419], [-4.013, 6.02, 0.0], [-4.013, 10.033, 0.0], [0.0, 2.007, 0.0], [0.0, 6.02, 0.0], [-8.027, 10.033, 0.0], [-8.027, 14.047, 0.0], [2.007, 6.02, 1.419], [-2.007, 6.02, 1.419], [-6.02, 14.047, 1.419], [2.007, 2.007, 1.419], [-2.007, 10.033, 1.419], [-6.02, 10.033, 1.419], [-2.007, 4.013, 2.838], [-2.007, 8.027, 2.838], [-10.033, 12.04, 2.838], [2.007, 4.013, 2.838], [-6.02, 8.027, 2.838], [-6.02, 12.04, 2.838], [4.013, 4.013, 4.257], [0.0, 4.013, 4.257], [-4.013, 12.04, 4.257], [-8.027, 12.04, 4.257], [0.0, 8.027, 4.257], [-4.013, 8.027, 4.257], [0.002, 1.994, 5.668], [-0.014, 6.022, 5.704], [-8.007, 10.032, 5.691], [-8.057, 14.047, 5.643], [-3.994, 6.028, 5.704], [-3.916, 10.036, 5.648], [-5.907, 10.035, 7.012], [-6.078, 14.024, 7.048], [-1.99, 1.994, 7.084], [-10.043, 14.017, 7.096], [-5.975, 6.04, 7.166], [-2.011, 6.054, 7.166], [-5.982, 12.008, 8.456], [-10.005, 11.979, 8.553], [-5.918, 8.121, 8.536], [2.019, 3.991, 8.554], [-2.027, 3.982, 8.539], [-2.028, 8.082, 8.67], [-8.012, 8.713, 9.744], [-7.962, 11.243, 9.762], [0.682, 1.67, 9.943], [-8.06, 15.336, 9.916], [-0.019, 4.089, 9.976], [-3.971, 3.951, 10.052], [-4.042, 8.336, 10.135], [-4.097, 6.235, 11.757], [-0.558, 5.942, 11.921], [-1.123, 1.386, 12.02], [-9.924, 12.733, 12.097], [-6.643, 12.119, 12.06], [-7.37, 7.364, 12.046], [-2.497, 8.772, 12.179], [-8.606, 10.012, 12.032], [-5.401, 9.505, 12.166], [-2.557, 3.892, 12.246], [-7.874, 14.607, 12.249], [0.907, 3.351, 12.283], [-2.42, 6.293, 14.039], [-5.669, 6.732, 14.163], [1.193, 5.761, 14.29], [0.607, 1.219, 14.523], [-8.215, 12.591, 14.426], [-5.072, 11.642, 14.327], [-4.446, 4.232, 14.158], [-7.139, 9.751, 14.36], [2.612, 3.236, 14.423], [-10.171, 10.516, 14.376], [-3.947, 8.926, 14.418], [-0.824, 3.759, 14.342], [-7.677, 15.124, 16.708], [-8.619, 10.66, 16.672], [0.854, 3.602, 16.625], [-1.988, 8.574, 16.425], [-2.638, 4.024, 16.42], [-5.625, 9.669, 16.615], [-9.759, 13.163, 16.719], [-6.446, 12.424, 16.725], [-1.141, 1.55, 16.64], [-4.0, 6.566, 16.408], [-0.634, 6.052, 16.45], [-7.277, 7.27, 16.419], [-8.141, 13.027, 18.941], [-5.418, 11.281, 19.001], [0.586, 1.381, 18.949], [-2.34, 6.452, 18.657], [1.07, 5.782, 18.754], [-5.655, 6.926, 18.679], [-10.151, 10.935, 19.103], [-7.384, 9.261, 18.728], [2.556, 3.405, 18.989], [-4.282, 4.382, 18.694], [-0.986, 3.856, 18.792], [-3.75, 8.974, 18.599]]}}], "notes_on_the_results": {"notes": ["at hole barriers under 0.02 eV the Fermi level is inside r²SCAN's own valence band, whose holes may hold the barrier up", "the search could add or remove atoms at the chemical potentials given, as if from a reservoir, and the interface energy includes what that gained; had the two crystals been their only source, with pure elements left over, the same cells would give 0.98 J/m², or less if those elements reacted in turn"]}, "run_times": ["structure search with the learned potential PET-MAD, 4 runs (149 to 179 atoms): 460 to 802 s each on 16 vCPUs (AMD EPYC, Intel Xeon).", "r²SCAN relaxation in our DFT code, 3 runs (149 to 165 atoms): 1,007 to 2,369 s each on 16 vCPUs (AMD EPYC, Intel Xeon).", "r²SCAN single point in our DFT code (157 atoms): 336 s on 60 vCPUs (AMD EPYC).", "r²SCAN single point in our DFT code, 3 runs (149 to 179 atoms): 208 to 325 s each on 60 vCPUs (AMD EPYC, Intel Xeon).", "r²SCAN relaxation in our DFT code (179 atoms): 451 s on 60 vCPUs (AMD EPYC)."]}